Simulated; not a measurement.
{"formula": "Sr2Cu3O5", "space_group": "Cmmm", "property": "lattice thermal conductivity", "of": {"temperature_K": 300}, "method": {"name": "the phonons' Boltzmann equation with three-phonon, four-phonon and isotope scattering but none by spins, and wave-like tunnelling between branches, on forces from r²SCAN", "program": "The DFT code, phono3py 4.13 and FourPhonon 1.3, with our own scripts for the force constants", "known_error": "In our test of r²SCAN near 300 K on 44 crystals that are bonded in three dimensions, it lay typically 13% above single crystals' measured values and 50% above polycrystals', and one in ten was off by a factor of 2. None of those was a metal or a magnet, or held hydrogen."}, "notes": ["The crystal is taken as perfectly ordered, and any mixing of its elements on one kind of site, as in a solid solution, would usually lower the conductivity, and greatly if their masses differ widely.", "The conductivity is a mean over directions, for the perfect lattice as it is at 0 K, whether or not that survives to this temperature.", "The force constants were fitted to the forces in 64 randomly displaced supercells, with Born charges found by perturbation theory with PBEsol+U, on the crystal as relaxed in that.", "The strongest bonds set the cubic forces' share, which says little of a loosely held atom.", "The carriers' medians are weighted by the heat that each mode carries, and that of the free path needn't be the product of the other two. These medians follow whichever modes still carry the heat, so more scattering can raise them.", "The carriers' speed along a direction is only its part that way, and the figures that name no direction are of the mean.", "Branches are counted from the lowest at each wavevector.", "The phonons' mesh has 1,014 wavevectors, and a listed mode's share of the heat is that of all its equivalent wavevectors together. The modes nearest Γ also stand for the longer waves that the mesh misses, so their shares, and those of the lowest frequencies, depend on the mesh.", "Tunnelling between branches is in the conductivity, and is left out of the shares of the heat and of the medians. Tunnelling isn't calculated again for any figure in grains, with one isotope or without four-phonon scattering.", "The grains' walls are taken to scatter every phonon.", "The heat capacity and the diffusivity too are the vibrations' alone.", "Wavevectors q are in the reciprocal axes of the conventional cell.", "The remaining notes are on the crystal's structure and ground state.", "r²SCAN can choose the wrong magnetic order, or give one to a crystal that really has none."], "caution": "The crystal's structure or ground state is in some doubt; see the notes after the results.", "structure": {"cell": {"a": 3.916, "b": 19.347, "c": 3.473}, "sites": [["Sr", "4i", 0, 0.1017, 0], ["Cu", "2c", 0.5, 0, 0.5], ["Cu", "4j", 0, 0.3009, 0.5], ["O", "2d", 0, 0, 0.5], ["O", "4j", 0, 0.203, 0.5], ["O", "4j", 0, 0.3998, 0.5]], "relaxed_in": "r²SCAN", "starting_structure": "a calculated one from the Materials Project"}, "values": {"conductivity_W_per_m_K": 7.0, "conductivity_by_axis_W_per_m_K": {"a": 10, "b": 6.7, "c": 4.1}, "isotopically_pure_conductivity_W_per_m_K": 7.1, "conductivity_in_100_nm_grains_W_per_m_K": 4.9, "lattice_thermal_diffusivity_mm2_per_s": 2.6, "isochoric_heat_capacity_MJ_per_m3_K": 2.65, "heat_carriers": {"median_free_path_nm": 23, "median_speed_km_per_s": 3.2, "median_lifetime_ps": 6.0, "percent_of_heat_capacity_that_carries_half_the_heat": 1.1}, "heat_carriers_along_the_best_direction": {"median_speed_km_per_s": 2.6, "median_lifetime_ps": 4.9, "percent_of_heat_capacity_that_carries_half_the_heat": 1.3}, "heat_carriers_along_the_worst_direction": {"median_speed_km_per_s": 2.0, "median_lifetime_ps": 5.7, "percent_of_heat_capacity_that_carries_half_the_heat": 1.0}, "frequency_below_which_heat_is_carried_cm-1": {"50%": 77, "90%": 238}, "percent_of_heat_by_frequency_cm-1": {"0 to 50": 33, "50 to 100": 30, "100 to 150": 14, "150 to 200": 7, "200 to 250": 8, "250 to 300": 4, "over 300": 5}, "percent_of_heat_by_branch": {"1": 16, "2": 29, "3": 14, "4": 9, "5": 6, "6": 2, "7 to 30": 24}, "modes_that_carry_the_most_heat": [{"branch": 2, "at": "q = (0, 1/3, 0)", "equivalent_wavevectors": 2, "frequency_cm-1": 25, "speed_km_per_s": 4.3, "lifetime_ps": 230, "percent_of_heat": 6.2}, {"branch": 2, "at": "q = (1/13, 0, 0)", "equivalent_wavevectors": 2, "frequency_cm-1": 28, "speed_km_per_s": 4.3, "lifetime_ps": 180, "percent_of_heat": 5.6}, {"branch": 4, "at": "q = (1/13, 1/3, 0)", "equivalent_wavevectors": 4, "frequency_cm-1": 64, "speed_km_per_s": 7.1, "lifetime_ps": 23, "percent_of_heat": 3.4}, {"branch": 1, "at": "q = (1/13, 0, 1/13)", "equivalent_wavevectors": 4, "frequency_cm-1": 32, "speed_km_per_s": 3.8, "lifetime_ps": 44, "percent_of_heat": 2.0}, {"branch": 3, "at": "q = (0, 1/3, 0)", "equivalent_wavevectors": 2, "frequency_cm-1": 41, "speed_km_per_s": 7.1, "lifetime_ps": 27, "percent_of_heat": 1.9}, {"branch": 3, "at": "q = (1/13, 1/3, 1/13)", "equivalent_wavevectors": 8, "frequency_cm-1": 67, "speed_km_per_s": 5.7, "lifetime_ps": 9.7, "percent_of_heat": 1.7}, {"branch": 3, "at": "q = (0, 1/3, 1/13)", "equivalent_wavevectors": 4, "frequency_cm-1": 47, "speed_km_per_s": 5.4, "lifetime_ps": 16, "percent_of_heat": 1.5}, {"branch": 3, "at": "q = (0, 0, 1/13)", "equivalent_wavevectors": 2, "frequency_cm-1": 36, "speed_km_per_s": 4.6, "lifetime_ps": 30, "percent_of_heat": 1.3}], "heat_capacity_weighted_anharmonic_linewidth_percent_of_frequency": 2.4, "cubic_forces_at_classical_thermal_displacements_percent_of_harmonic": 19, "four_phonon_percent_of_heat_carrying_phonons_scattering": 6, "tunnelling_percent_of_conductivity": 6}, "ground_state": {"method": "r²SCAN", "program": "dft", "energy_above_hull_meV_per_atom": 7, "magnetic_order": "antiferromagnetic"}, "notes_on_the_results": {"notes": ["The forces are those of the antiferromagnetic state that was calculated, at 0 K. Its spins then have less symmetry than the crystal, so the fit averages the force constants over their domains, and misses the harmonic forces by 1.9%. Heat that the spins carry is left out, and so is their scattering of phonons. That scattering would lower the lattice's part, above all where the spins are disordered. In our test at 300 K, MnF₂, MnO and MnTe, and NiO and Fe₂O₃ with a U, came out at 0.7 to 1.4 times their measured conductivities, but Cr₂O₃ at 3.4 times.", "The conductivity would be 7% higher without four-phonon scattering, and 1% lower in the relaxation-time approximation.", "Our own correction for the longest sound waves, which phono3py's mesh samples poorly, gives 11% of the conductivity.", "A separate calculation of its harmonic spectrum, by frozen waves, found no imaginary mode at its own wavevectors.", "The remaining notes are on the crystal's structure and ground state.", "Learned potentials relaxed some other structures of this formula and put them higher, and DFT didn't calculate them, so one may still be lower.", "Without a U, the gap in r²SCAN of a compound with moments on an open d shell can be several times too narrow."]}, "run_times": {"this_property": ["Drawing of randomly displaced supercells: 2 s on 4 vCPUs (AMD EPYC).", "r²SCAN single point, 68 runs (spin-polarised): from 85 s (60 atoms, 8 k-points) to 8.5 min (100 atoms, 12 k-points) on 16 vCPUs (AMD EPYC), summing to 4.4 h.", "PBEsol+U single point, 4 runs (20 atoms, spin-polarised): from 9 s (24 k-points, light settings) to 14 s (36 k-points) on 4 vCPUs (AMD EPYC), summing to 48 s.", "PBEsol+U single point, 2 runs (20 atoms, spin-polarised): 24 s (192 k-points) and 32 s (147 k-points) on 16 vCPUs (AMD EPYC).", "PBEsol+U search for the lowest filling of the orbitals, 2 runs (20 atoms, 16 k-points, spin-polarised, light settings): 5 to 13 s each on 4 vCPUs (AMD EPYC).", "PBEsol+U relaxation (20 atoms, 72 k-points, spin-polarised, 9 steps): 98 s on 16 vCPUs (AMD EPYC).", "PBEsol+U single point with band energies, 3 runs (20 atoms, 147 k-points, spin-polarised): from 13 s (bands at 30 k-points) to 70 s (bands at 166 k-points) on 16 vCPUs, summing to 2.0 min.", "PBEsol+U DFPT permittivity and Born charges with their ground state (20 atoms, 96 k-points, 576-point k-mesh for the field's response in a reduced basis, spin-polarised): 8.4 min on 32 vCPUs (Intel Xeon).", "phono3py and FourPhonon, phonon Boltzmann transport with three-phonon scattering and randomly sampled four-phonon processes, after a fit of force constants to given forces (10 atoms, 1,014 three-phonon q-points): 6.1 min on 16 vCPUs (AMD EPYC).", "Together these used 77 vCPU-hours."]}}